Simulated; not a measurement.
{"formula": "Sc2Te3", "space_group": "Fddd", "property": "Seebeck coefficient against doping and temperature", "of": {"carriers": "electrons"}, "method": {"name": "Boltzmann equation at a constant relaxation time, on r²SCAN's bands with spin–orbit coupling and without rVV10", "program": "The DFT code and BoltzTraP2 26.3.1", "known_error": "In our tests on six undoped semimetals at 300 K, it had the wrong sign in four, and missed the measured coefficients by 9 to 177 μV/K. In later tests with the DFT code on ScAs and WSi₂, whose bands overlap by over 1 eV, it had the right signs, and missed their small coefficients by up to 7 μV/K. In our tests on 18 doped crystals with gaps under 1 eV in r²SCAN, it missed 76 measured coefficients by 24 μV/K in the median, and nine in ten by under 100. Our checks add no k-points between the lines that a note describes, so a value can occasionally be off by several times what they show, above all where many bands cross near an edge, as in a supercell."}, "notes": ["Each mass is that of one parabolic band with as many electrons and the same conductivity or Seebeck coefficient. Those are of the electrons alone, and count the undoped crystal's own among them.", "The values without an axis are for grains of all orientations side by side.", "While one sign of carrier conducts, the coefficient depends on how the relaxation time changes with energy, and not on its length. The second set of values has scattering in proportion to the density of states, which in doped crystals missed measurements by more, nearly always falling short, and sometimes had the wrong sign. Among undoped semimetals it had the measured sign in CoSi, NbP, NbAs, TaAs and ScAs, but on r²SCAN's bands not in Fe₂VAl.", "The highest power factor is sought among the dopings of 10¹⁷ to 10²¹ per cm³ that give the coefficient the carriers' own sign, and leave the Fermi level within 0.5 eV of the overlap.", "Doping only moves the Fermi level in the static crystal's bands, which is crude at 10²¹ per cm³. Phonon drag and polarons are left out, and whether the crystal can be so doped or so heated isn't calculated.", "The remaining notes are on the crystal's structure and ground state.", "With spin–orbit coupling a gap in r²SCAN+rVV10 is usually too narrow, so it needn't be nearer the real one than the gap without."], "caution": "Some of these results are doubtful; see the notes after them.", "structure": {"origin_choice": 2, "cell": {"a": 8.255, "b": 11.661, "c": 24.681}, "sites": [["Sc", "16g", 0.125, 0.125, 0.0428], ["Sc", "16g", 0.125, 0.125, 0.3746], ["Te", "16e", 0.378, 0.125, 0.125], ["Te", "32h", 0.1247, 0.3749, 0.5419]], "relaxed_in": "r²SCAN+rVV10", "starting_structure": "a measured one from the Crystallography Open Database"}, "values": {"net_doping_per_cm3": [1e+18, 1e+19, 1e+20, 1e+21], "seebeck_coefficient_microvolt_per_K": {"300 K": [-21, -59, -119, -33], "600 K": [-18, -35, -129, -64], "900 K": [-15, -24, -98, -89]}, "seebeck_coefficient_with_scattering_by_density_of_states_microvolt_per_K": {"300 K": [73, 68, -40, -9], "600 K": [66, 64, 20, -22], "900 K": [60, 59, 43, -27]}, "seebeck_coefficient_by_axis_microvolt_per_K": {"a": {"300 K": [-30, -68, -121, -33], "600 K": [-28, -46, -137, -65], "900 K": [-27, -36, -109, -89]}, "b": {"300 K": [-17, -55, -120, -31], "600 K": [-15, -32, -128, -63], "900 K": [-12, -21, -96, -90]}, "c": {"300 K": [-17, -55, -116, -35], "600 K": [-10, -26, -121, -65], "900 K": [-6, -15, -88, -88]}}, "conductivity_over_relaxation_time_1e18_per_ohm_m_s": {"300 K": [2.6, 2.7, 7.1, 49], "600 K": [5.8, 5.8, 8.3, 48], "900 K": [9.5, 9.5, 11, 45]}, "conductivity_over_relaxation_time_by_axis_1e18_per_ohm_m_s": {"a": {"300 K": [2.6, 2.7, 7.5, 56], "600 K": [5.8, 5.9, 8.8, 54], "900 K": [9.7, 9.7, 12, 50]}, "b": {"300 K": [2.5, 2.6, 6.8, 47], "600 K": [5.6, 5.6, 8.1, 46], "900 K": [9.3, 9.3, 11, 43]}, "c": {"300 K": [2.7, 2.7, 7.1, 45], "600 K": [5.8, 5.8, 8.1, 44], "900 K": [9.4, 9.4, 11, 42]}}, "undoped_seebeck_coefficient_microvolt_per_K": {"300 K": -17, "600 K": -16, "900 K": -14}, "undoped_seebeck_coefficient_with_scattering_by_density_of_states_microvolt_per_K": {"300 K": 73, "600 K": 66, "900 K": 60}, "undoped_seebeck_coefficient_by_axis_microvolt_per_K": {"a": {"300 K": -25, "600 K": -26, "900 K": -26}, "b": {"300 K": -13, "600 K": -13, "900 K": -11}, "c": {"300 K": -13, "600 K": -8, "900 K": -5}}, "undoped_conductivity_over_relaxation_time_1e18_per_ohm_m_s": {"300 K": 2.6, "600 K": 5.8, "900 K": 9.5}, "undoped_conductivity_over_relaxation_time_by_axis_1e18_per_ohm_m_s": {"a": {"300 K": 2.6, "600 K": 5.8, "900 K": 9.7}, "b": {"300 K": 2.5, "600 K": 5.6, "900 K": 9.3}, "c": {"300 K": 2.7, "600 K": 5.8, "900 K": 9.4}}, "undoped_carriers_of_each_sign_per_cm3": {"300 K": 1.4e+19, "600 K": 3.6e+19, "900 K": 6.6e+19}, "fermi_level_above_the_conduction_band_bottom_eV": {"300 K": [-0.01, 0.0, 0.06, 0.29], "600 K": [-0.04, -0.03, 0.03, 0.27], "900 K": [-0.06, -0.06, 0.0, 0.26]}, "conductivity_mass_in_electron_masses": {"300 K": [0.39, 0.39, 0.41, 0.57], "600 K": [0.44, 0.44, 0.45, 0.59], "900 K": [0.49, 0.49, 0.5, 0.63]}, "seebeck_mass_in_electron_masses": {"300 K": [1.1, 1.1, 1.1, 1.1], "600 K": [1.1, 1.1, 1.1, 1.1], "900 K": [1.1, 1.1, 1.1, 1.1]}, "highest_power_factor_over_relaxation_time_1e10_W_per_m_K2_s": {"300 K": 11, "600 K": 25, "900 K": 39}, "doping_at_that_power_factor_per_cm3": {"300 K": 1e+20, "600 K": 4e+20, "900 K": 6e+20}, "seebeck_coefficient_at_that_power_factor_microvolt_per_K": {"300 K": -104, "600 K": -110, "900 K": -113}, "overlap_of_these_bands_eV": 0.03}, "ground_state": {"method": "r²SCAN+rVV10", "program": "dft", "energy_above_hull_meV_per_atom": 0, "magnetic_order": "none"}, "notes_on_the_results": {"notes": ["The undoped crystal's own electrons and holes change the coefficient by 10 μV/K or more up to 10²⁰ per cm³ at 300 K, up to 10²⁰ at 600 K and up to 10²⁰ at 900 K, and the second set's often at heavier doping and lower temperature too. Those values hang on the overlap, and on giving electrons and holes the same relaxation time. r²SCAN can close a real gap. HSE06 gives these bands a gap of 0.26 eV.", "The bands have an overlap of 0.03 eV, against a gap of 0.26 eV without spin–orbit coupling. A narrow gap or an overlap can change much with the method, and these results with it.", "The sums count the calculated bands' states within 1.2 eV of the band edges, with BoltzTraP2's limit on the Fermi function's argument (fd._FD_XMAX) set to 60. For the second set, our script finds the mean squared velocity at each energy in bins of 0.005 meV, on up to eight randomly shifted k-meshes.", "BoltzTraP2 interpolated the bands from 1,010 k-points that symmetry leaves distinct, and misses further points near the edges by about 2 meV. The crystal's lattice planes lie up to 12.3 Å apart, so each k-point near a band edge was put on a line of 16 across the zone, at right angles to those planes. As a check, the sums were repeated with lines of half as many, and with a Fourier series that is smoother from one line to the next, and on a coarser mesh of the interpolated bands, each time with other random shifts. That changes the given tables of Seebeck coefficients and conductivities by 3% or less, with a coefficient's size taken as at least 86 μV/K and at most 500.", "The undoped values hang on the overlap, and the coefficient above all on the assumption that electrons and holes have the same relaxation time. At 300, 600 and 900 K the two sets disagree even in its sign, so the bands alone don't settle it.", "The remaining notes are on the crystal's structure and ground state.", "In r²SCAN+rVV10, a gap as narrow as this crystal's is often half the real one, or less."]}, "run_times": {"this_property": ["r²SCAN single point (20 atoms, 25 k-points): 12 s on 4 vCPUs (AMD EPYC).", "r²SCAN single point (20 atoms, 96 k-points): 12 s on 16 vCPUs (AMD EPYC).", "r²SCAN single point with band energies, 2 runs (20 atoms, 48 k-points): 14 s (bands at 18 k-points) and 26 s (bands at 63 k-points) on 16 vCPUs (AMD EPYC).", "r²SCAN+SOC single point with band energies, 11 runs (20 atoms, 32 k-points): from 44 s (bands at 26 k-points) to 6.5 min (bands at 123 k-points) on 16 vCPUs, summing to 33 min.", "BoltzTraP2, band interpolation and Boltzmann transport, 4 runs (20 atoms, 12 bands): from 21 s (587 irreducible k-points) to 40 s (1,010 irreducible k-points) on 4 vCPUs, summing to 1.9 min.", "Together these used 9.2 vCPU-hours."]}}